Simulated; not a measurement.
{"formula": "Ca2(CN2)I2", "space_group": "C2/m", "property": "electric field gradients and quadrupole couplings", "method": {"name": "r²SCAN+rVV10", "program": "dft", "known_error": "In our tests on 74 crystals, 83 quadrupole couplings of various elements lay typically 10% from the measured ones, and within 25% four times in five, though small ones can be far off."}, "notes": ["The gradients are for atoms at rest. Vzz is the tensor's principal value of largest size. A coupling is the size of eQVzz/h, for the isotope's tabulated quadrupole moment Q (Stone, IAEA, INDC(NDS)-0833, 2021).", "Spin–orbit coupling is left out, which can move the gradients at and beside I. In our tests it moved some heavy elements' by next to nothing, and Bi's in Bi₂Se₃ by over half.", "The remaining notes are on the crystal's structure and ground state.", "The gap in r²SCAN+rVV10 is typically 20 to 30% too narrow, by our tests.", "With spin–orbit coupling a gap in r²SCAN+rVV10 is usually too narrow, so it needn't be nearer the real one than the gap without."], "caution": "Some of these results are doubtful; see the notes after them.", "structure": {"cell": {"a": 9.264, "b": 4.097, "c": 9.392, "beta": 95.88}, "sites": [["Ca", "4i", 0.3102, 0, 0.1622], ["C", "2a", 0, 0, 0], ["N", "4i", 0.1226, 0, 0.9613], ["I", "4i", 0.373, 0, 0.675]], "relaxed_in": "r²SCAN+rVV10", "starting_structure": "a calculated one, made by putting other elements into a structure from the Materials Project or the Crystallography Open Database and relaxing it with the learned potential PET-OMat"}, "values": {"sites": {"Ca": {"Vzz_1e21_V_per_m2": 1.5, "asymmetry": 0.92, "isotope": "43Ca", "quadrupole_coupling_size_MHz": 1.48, "highest_NQR_line_MHz": 0.289}, "C": {"Vzz_1e21_V_per_m2": -4.34, "asymmetry": 0.07}, "N": {"Vzz_1e21_V_per_m2": 1.29, "asymmetry": 0.36, "isotope": "14N", "quadrupole_coupling_size_MHz": 0.636, "highest_NQR_line_MHz": 0.535}, "I": {"Vzz_1e21_V_per_m2": 10.3, "asymmetry": 0.23, "Vzz_axis": "along a", "isotope": "127I", "quadrupole_coupling_size_MHz": 171, "highest_NQR_line_MHz": 50.6}}}, "ground_state": {"method": "r²SCAN+rVV10", "program": "dft", "energy_above_hull_meV_per_atom": 12, "magnetic_order": "none"}, "notes_on_the_results": {"notes": ["By Löwdin's projections, I's p orbital along the axis of Vzz holds 1.78 electrons, and the two across it 1.84 each on average. These counts move charge from anions to cations, so they compare only between sites with like neighbours, and to about 0.03 electron. In our tests an imbalance of under 0.2 electron followed the gradient poorly.", "Where the asymmetry is near 1, Vzz's sign and axis say little."]}, "run_times": {"this_property": ["r²SCAN+rVV10 single point with electric field gradients (7 atoms, 243 k-points): 29 s on 4 vCPUs (Intel Xeon).", "r²SCAN+rVV10 single point (7 atoms, 243 k-points): 24 s on 4 vCPUs (Intel Xeon).", "Together these used 3.5 vCPU-minutes."]}}